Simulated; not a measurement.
{"formula": "SrBeNpN3", "space_group": "P2_1/m", "property": "Mössbauer parameters", "of": {"nucleus": "237Np"}, "method": {"name": "r²SCAN", "program": "dft", "known_error": "In our tests its isomer shifts missed 6 measured ones by 6 mm/s on average, of a range of 92."}, "notes": ["The parameters are for atoms at rest. They are calculated with harder PAW data than usual. Velocities are for the γ ray of 59.54 keV. The coupling is eQVzz, for the ground level's tabulated quadrupole moment Q of +3886 mb (Stone, IAEA, INDC(NDS)-0833, 2021).", "The isomer shift is against NpAl₂, from the density at the nucleus by a straight line that is fitted to the measured shifts of 6 sites. So few sites, of which only one is in a metal, make the known error itself unsure. The one of Np(VI) was missed by 16 mm/s when it was left out of the fit. We haven't compared this nucleus's calculated couplings with measured ones.", "Spin–orbit coupling is left out, which can move the gradients at and beside Np. In our tests it moved some heavy elements' by next to nothing, and Bi's in Bi₂Se₃ by over half.", "The gradients are those of the magnetic state, whose order, uneven filling of the orbitals or slight distortion can give a site a gradient or an asymmetry that the structure's symmetry forbids.", "The remaining notes are on the crystal's structure and ground state.", "A partly filled 5f shell has several states in r²SCAN, and a calculation can end in one that is up to 0.1 eV per atom above the lowest, with another gap and another ranking of the magnetic orders.", "The ground state's moments on neptunium are the spins alone, without the orbital moments that spin–orbit coupling brings. The real moments on neptunium, and their order, may be quite different, or they may vanish.", "r²SCAN puts the filled 5f levels of neptunium too high and the empty ones too low, so the real gap may be much wider than r²SCAN's.", "The ground state's two gaps alone don't show whether spin–orbit coupling has inverted the bands.", "With spin–orbit coupling a gap in r²SCAN is usually too narrow, unless the bands are inverted, so it needn't be nearer the real one than the gap without.", "r²SCAN can choose the wrong magnetic order, or give one to a crystal that really has none."], "caution": "The crystal's structure or ground state is in some doubt; see the notes after the results.", "values": {"sites": {"Np": {"isomer_shift_mm_per_s": -30, "quadrupole_coupling_mm_per_s": null}}}, "structure": {"cell": {"a": 7.098, "b": 3.444, "c": 7.343, "beta": 104.66}, "sites": [["Sr", "2e", 0.2278, 0.25, 0.1873], ["Be", "2e", 0.6016, 0.25, 0.0649], ["Np", "2e", 0.1696, 0.25, 0.6753], ["N", "2e", 0.469, 0.25, 0.8407], ["N", "2e", 0.8434, 0.25, 0.1242], ["N", "2e", 0.8682, 0.25, 0.5592]], "relaxed_in": "r²SCAN", "starting_structure": "a calculated one from the Alexandria database"}, "ground_state": {"method": "r²SCAN", "program": "dft", "energy_above_hull_meV_per_atom": 32, "magnetic_order": "antiferromagnetic"}, "notes_on_the_results": {"notes": ["At Np the calculation gives a quadrupole coupling eQVzz of +111.29 mm/s, from Vzz = +56.9 at 47° to its shortest bond (to N) and η = 0.36, with Vzz in 10²¹ V/m².", "No quadrupole coupling is given as a value, since the f shell may be partly filled, and this calculation can't be relied on for which of its orbitals are filled.", "No hyperfine field is given, since at Np it usually comes mostly from the 5f electrons' orbital moment, which needs spin–orbit coupling.", "The remaining notes are on the crystal's structure and ground state.", "Against the structure on which the magnetic orders were first compared, the lowest one's relaxation strains the crystal by up to 1.4% and shifts atoms by up to 0.10 Å."]}, "run_times": {"this_property": ["r²SCAN single point with electric field gradients (12 atoms, 640 k-points, spin-polarised, 800 eV cutoff): 6.5 min on 16 vCPUs (Intel Xeon)."]}}